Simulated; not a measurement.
{"formula": "TaRu3", "space_group": "P6_3/mmc", "property": "plasma frequency and Fermi velocity", "method": {"name": "r²SCAN", "program": "The DFT code and BoltzTraP2 26.3.1", "known_error": "In our tests on 28 metals, its plasma frequencies missed the measured ones by 13% in the median and were mostly too high, most of all in the magnets Fe and FeSn, at 1.7 and 2.6 times the measured."}, "notes": ["BoltzTraP2 interpolated the bands from 976 irreducible k-points. The sums over the Fermi surface are at 300 K, without spin–orbit coupling. The plasma frequency is Drude's, unscreened. All electrons are taken to have one mean free path λ, which isn't calculated. Correlations that make electrons heavier are left out."], "caution": "The crystal's structure or ground state is in some doubt; see the notes after the results.", "structure": {"cell": {"a": 5.554, "c": 4.35}, "sites": [["Ta", "2c", "1/3", "2/3", 0.25], ["Ru", "6h", 0.8336, 0.6672, 0.25]], "relaxed_in": "r²SCAN", "starting_structure": "a calculated one from the Materials Project"}, "values": {"plasma_frequency_eV": 5.06, "rms_fermi_velocity_1e5_m_per_s": 3.28, "resistivity_times_mean_free_path_1e-16_ohm_m2": 7.4, "lowest_plasma_frequency_eV": 4.35, "highest_plasma_frequency_eV": 6.24, "resistivity_times_mean_free_path_along_best_axis_1e-16_ohm_m2": 4.68, "resistivity_times_mean_free_path_along_worst_axis_1e-16_ohm_m2": 10.4}, "ground_state": {"method": "r²SCAN", "program": "dft", "energy_above_hull_meV_per_atom": 76, "magnetic_order": "none"}, "notes_on_the_results": {"notes": ["The plasma frequency is 4.35 eV in the ab plane and 6.24 along c, with a root mean square of 5.06.", "The resistivity times λ is 10.4 × 10⁻¹⁶ Ω m² in the ab plane and 4.68 along c, with a harmonic mean of 7.40.", "The remaining notes are on the crystal's structure and ground state.", "Another structure of this formula, one from the Materials Project in space group Pm-3m, lies 11 meV per atom below the crystal."]}, "run_times": {"this_property": ["r²SCAN single point with band energies, 2 runs (8 atoms, 441 k-points): 8 s (bands at 72 k-points) and 9 s (bands at 152 k-points) on 4 vCPUs (AMD EPYC).", "r²SCAN single point with band energies, 5 runs (8 atoms, 441 k-points): from 8 s (bands at 363 k-points) to 12 s (bands at 976 k-points) on 16 vCPUs (AMD EPYC), summing to 49 s.", "BoltzTraP2, band interpolation and Boltzmann transport, 4 runs (8 atoms, 11 bands): from 8 s (72 irreducible k-points) to 19 s (976 irreducible k-points) on 4 vCPUs (Intel Xeon), summing to 47 s.", "Together these used 17 vCPU-minutes."]}}